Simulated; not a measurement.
{"formula": "Co2AuSn4", "space_group": "R-3m", "property": "orbital make-up of the electronic states", "method": {"name": "r²SCAN, with Löwdin's projections of the states", "program": "our DFT code", "known_error": "In our tests on 61 crystals, our DFT code and VASP agreed within 0.05 eV on a centre and 1 point on a share nine times in ten, but another choice of orbitals often changes a share by 10 to 60% of itself, and typically moves a centre by 0.1 eV, or by 0.3 for an early metal's d and 0.7 for a metal's p."}, "notes": ["Our DFT code projects the states on free atoms' orbitals, made orthogonal by Löwdin's method, and our own script averages over energy, so counts and shares are approximate.", "A shell's centre is the mean energy of the middle 80% of its filled states, over all its element's atoms, and its marks are the means around their 10% and 90% points. Its count includes its share of the bonds, so a formally empty shell has one too.", "Energies are from the Fermi level, and states are counted down to −12 eV, or −17 for Sn 5s and Sn 5p. A shell may have gaps between its marks, so its centre is a mean and needn't be a level. Weight in a distant band can pull a mark far out, and the centre too.", "Densities of states are of both spins, and are converged to about 5%, except beside narrow peaks and in dips. Those at the Fermi level are averaged over about 0.1 eV, so beside a steep edge they take in its tail.", "The rest of the states lies in shells that aren't named, such as most elements' outer s, or in no orbital, as between the atoms. Most metals' empty p shells aren't projected on, so their neighbours' counts and shares take in part of that weight.", "These states are calculated without spin–orbit coupling, which would split Au 5d and Sn 5p.", "The remaining notes are on the crystal's structure and ground state.", "r²SCAN puts the magnetic metals Cr, Fe and Co too low in energy beside many of their compounds, so one that has been made can seem unstable, most of all where that element is among its competing phases. r²SCAN puts grey tin, the reference for Sn, about 0.1 eV per atom too far below white tin, the metal (against the real difference in Mehl et al., arXiv:2010.07168). So a metal's formation energy can be about 0.1 eV too high for each Sn atom, as our fit to measured intermetallics also finds, with a wide scatter. That changes its energy above the hull only where elemental Sn is a competing phase."], "structure": {"cell": {"a": 4.158, "c": 27.092}, "sites": [["Co", "6c", 0, 0, 0.0987], ["Au", "3a", 0, 0, 0], ["Sn", "6c", 0, 0, 0.1989], ["Sn", "6c", 0, 0, 0.3908]], "relaxed_in": "r²SCAN", "starting_structure": "a calculated one from the Alexandria database"}, "values": {"filled_shells": {"Co 3d": {"electrons_per_atom": 8.1, "centre_eV": -1.3, "lower_mark_eV": -3.0, "upper_mark_eV": -0.5}, "Au 5d": {"electrons_per_atom": 9.6, "centre_eV": -5.04, "lower_mark_eV": -6.1, "upper_mark_eV": -3.5}, "Sn 5s": {"electrons_per_atom": 1.5, "centre_eV": -7.52, "lower_mark_eV": -10.3, "upper_mark_eV": -2.8}, "Sn 5p": {"electrons_per_atom": 2.7, "centre_eV": -3.57, "lower_mark_eV": -8.0, "upper_mark_eV": -0.8}}, "states_at_the_fermi_level_per_eV_per_atom": 0.47, "mean_states_per_eV_per_atom_in_ranges_from_the_fermi_level": {"−1.5 to 0 eV": 1.32, "−0.3 to 0 eV": 0.57, "0 to 0.3 eV": 0.43, "0 to 1.5 eV": 0.37}, "shares_at_the_fermi_level_percent": {"Co 3d": 51, "Sn 5p": 35, "Sn 5s": 5, "Au 5d": 3, "the rest": 6}, "states_at_the_fermi_level_per_eV_per_atom_of_its_element": {"Co 3d": 0.84, "Au 5d": 0.092, "Sn 5s": 0.038, "Sn 5p": 0.29}}, "ground_state": {"method": "r²SCAN", "program": "our DFT code", "energy_above_hull_meV_per_atom": 48, "magnetic_order": "none"}, "notes_on_the_results": {"notes": ["Within 1.5 eV of the Fermi level the density of states, per eV and atom and averaged over about 0.1 eV, is highest (2.74) at −1.00 eV. It stays above half of that from −1.33 to −0.73 eV. Within 1.5 eV of the Fermi level it is lowest (0.33) at +0.70 eV."]}, "run_times": {"this_property": ["Our DFT code, r²SCAN single point with density of states (7 atoms, 10×10×10 k-mesh, 18×18×18 k-mesh for the density of states): 20 s on 16 vCPUs (AMD EPYC)."]}}